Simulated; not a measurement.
{"film": "densified amorphous SiO₂", "gas": "H₂", "method": "Plane-wave PAW DFT in VASP 6.6.1, at Γ, in fixed periodic cells with one neutral molecule or atom of the gas. The learned potential PET-MAD-S 1.6, with D3, proposed the sites and paths, and chose the optimiser's steps. Any structure here was then relaxed on r²SCAN+rVV10's own forces, with a cutoff of 400 eV and VASP's standard PAW datasets for most non-metals. Those settings also gave the vibrations, and leave multiple bonds such as N₂'s about 1% too long. Energies are single points at those structures, with more accurate datasets and a cutoff of 600 eV, in r²SCAN+rVV10, rev-vdW-DF2, PBE0-D3(BJ) and r²SCAN. The last lacks long-range dispersion, and any of them may prefer another site or path than the first's. Spin is assumed to be absent. Energies have no zero-point or thermal term, unless they say so.", "cells": "The film is modelled by 5 periodic cells, with no surface, which were chosen from 12 for a low energy and a wide gap. Each was built from chosen groups, with no dangling bond, by Wooten, Winer and Weaire's bond switching on our own rough springs, at a chosen 2.7 g/cm³, so its chemistry is assumed, and a deposited film has more defects. The learned potential PET-MAD-S 1.6 then relaxed each, with or without a brief anneal, and kept whichever of 40 or more local disturbances lowered it, and r²SCAN+rVV10 relaxed it to zero stress. This case tried 5 of them, with their atoms relaxed again in VASP.", "check_against_measurements": "This case has no verdict of its own. r²SCAN+rVV10's medians, with zero-point energy, were compared with measurements by marks that were set beforehand. For He, Ne, H₂, O₂, Ar and N₂ in plain, melt-quenched amorphous SiO₂ they're 0.07 eV from silica glass's heats of solution on average, and five bind too strongly. That passes the mark of 0.1 eV, but is 64% of their mean size, so it shows little more than that they're small. SiO₂ of ordinary density that was built by bond switching does the same.", "known_errors": "These are in r²SCAN+rVV10, with percentages of the values' mean size. A case's cells scatter by 0.12 eV (33%) on average, as a standard deviation, so a median of five is itself rough. In cells of 22 films, nearly all of light elements, eight k-points, relaxing at the final settings, or single points in a second code (our DFT code) each moved the value by at most 0.006 eV (under 2%) on average, as did eight copies of the cell with one molecule, in the learned potential. A harder search from another seed found a site more than 0.05 eV lower in 1 of 30 cells, by 0.38 eV (57% of that one).", "film_alone": {"atoms_in_a_cell": {"Si": 40, "O": 80}, "density_g_per_cm3": 2.55, "median_gap_at_Γ_eV": {"r²SCAN+rVV10": 6.13, "rev-vdW-DF2": 5.42, "PBE0-D3(BJ)": 8.2, "r²SCAN": 6.24}}, "definitions": "A cell's energy of solution is that of moving one molecule or atom from the vacuum to the lowest site found in that cell, and is negative where it binds. The gas has to stay whole, with no new covalent bond, though it may bind to a metal's ion, and H₂O, NH₃, HF and H₂ to any cation. The potential relaxed it from dozens of starts in each cell, and r²SCAN+rVV10 from the lowest few of those. A real film also has rare sites that cells so small lack, which could hold the first of a gas more tightly. The gas's vibrations are harmonic, with the film held. One whose force constant is negative or under 0.05 eV/Å² is listed as soft, and is raised to that wherever it's used. The film's strain energy is that of its atoms as they stand, with the gas taken away, minus the relaxed film's. Two of the film's atoms count as bonded up to 0.33 Å beyond their covalent radii's sum, but not a metal to a metal, Si or Ge, nor two cations that only share an edge. A bond is listed as broken or made only if their distance also changes by more than 0.5 Å.", "cells_with_a_value": 5, "free_gas_in_r²SCAN+rVV10": {"bonds_Å": [0.742], "wavenumbers_per_cm": [4400]}, "median_energy_of_solution_eV": {"r²SCAN+rVV10": -0.1, "rev-vdW-DF2": -0.08, "PBE0-D3(BJ)": -0.11, "r²SCAN": 0.01}, "methods_with_dispersion_agree": {"on_the_sign": true, "spread_eV": 0.03, "as_a_percent_of_r²SCAN+rVV10's": 30}, "r²SCAN+rVV10's_median_with_the_gas's_zero-point_energy_eV": -0.01, "by_cell": {"cell 1": {"energy_above_the_free_gas_eV": {"r²SCAN+rVV10": -0.07, "rev-vdW-DF2": -0.02, "PBE0-D3(BJ)": -0.06, "r²SCAN": 0.05}, "r²SCAN+rVV10": {"zero-point_energy_above_the_free_gas's_eV": 0.12, "gas's_wavenumbers_per_cm": [270, 320, 360, 470, 490, 4370], "gas's_bonds_Å": [0.745], "nearest_contacts_Å": "H···O 2.47, H···O 2.50, H···O 2.60, H···O 2.68, H···O 2.75, H···O 2.83", "gas's_Bader_charge": 0.0, "from_its_centre_to_the_untouched_film's_nearest_atom_Å": 2.64, "film's_largest_move_Å": "O 0.07", "film's_strain_energy_eV": 0.01, "film's_bonds_changed": "none", "gas's_atoms_from_its_centre_Å": "H 0.31 -0.04 0.21; H -0.31 0.04 -0.21", "film's_atoms_within_4_Å_of_that_centre": "O -1.74 -1.72 -1.17; O 2.61 0.88 -0.57; O 0.71 2.69 -0.43; O 1.33 -0.15 2.49; O -1.94 2.13 0.18; O 0.77 -2.60 -1.07; Si -0.52 2.83 0.59; O -2.72 -0.46 1.02; O 0.08 2.20 1.95; Si 1.85 2.04 -1.36; O 0.59 -2.65 1.54; O 2.74 -1.56 0.29; Si 0.28 1.00 3.01; Si -0.54 -2.42 -2.00; Si 1.62 -2.74 0.29; O 1.19 1.34 -2.68; Si -2.65 -1.84 0.16; O -1.19 0.37 3.10; Si 3.39 -0.51 -0.78; O -0.23 -1.47 -3.26; O -1.03 2.60 -2.41; Si -2.67 0.00 2.58; O -2.03 -2.95 1.13"}}, "cell 2": {"energy_above_the_free_gas_eV": {"r²SCAN+rVV10": -0.15, "rev-vdW-DF2": -0.16, "PBE0-D3(BJ)": -0.16, "r²SCAN": -0.05}, "r²SCAN+rVV10": {"zero-point_energy_above_the_free_gas's_eV": 0.05, "gas's_wavenumbers_per_cm": ["soft", 120, 140, 250, 280, 4350], "gas's_bonds_Å": [0.747], "nearest_contacts_Å": "H···O 2.69, H···O 2.86, H···O 2.96, H···O 2.99, H···O 3.00, H···O 3.00", "gas's_Bader_charge": 0.0, "from_its_centre_to_the_untouched_film's_nearest_atom_Å": 2.99, "film's_largest_move_Å": "O 0.02", "film's_strain_energy_eV": 0.0, "film's_bonds_changed": "none", "gas's_atoms_from_its_centre_Å": "H -0.05 0.24 0.28; H 0.05 -0.24 -0.28", "film's_atoms_within_4_Å_of_that_centre": "O -0.41 -2.70 -1.26; O 0.31 3.08 0.24; O 2.29 0.62 2.10; O 2.27 -0.62 -2.27; O 0.22 -0.84 3.16; O -1.70 2.16 1.82; O -0.64 -0.73 -3.16; O 1.25 1.81 -2.61; O -3.50 -0.34 0.12; O 2.78 2.17 0.07; O -1.40 1.75 -2.76; Si 1.85 -0.65 2.97; O 2.52 -2.53 -0.39; Si 3.23 -1.31 -1.15; Si 3.40 1.00 0.96; O 3.69 -0.24 -0.03; Si -0.63 -2.33 -2.83; O 0.70 -3.56 1.04; Si -0.85 3.47 1.32; O 2.46 -1.95 2.20; Si -1.84 0.33 -3.41; Si -0.34 -3.88 -0.15; O -3.08 -0.12 -2.49; Si 1.91 3.50 0.19"}}, "cell 3": {"energy_above_the_free_gas_eV": {"r²SCAN+rVV10": -0.1, "rev-vdW-DF2": -0.08, "PBE0-D3(BJ)": -0.1, "r²SCAN": 0.01}, "r²SCAN+rVV10": {"zero-point_energy_above_the_free_gas's_eV": 0.08, "gas's_wavenumbers_per_cm": [140, 220, 240, 380, 410, 4370], "gas's_bonds_Å": [0.745], "nearest_contacts_Å": "H···O 2.47, H···O 2.63, H···O 2.69, H···O 2.70, H···O 2.93, H···Si 2.95", "gas's_Bader_charge": 0.0, "from_its_centre_to_the_untouched_film's_nearest_atom_Å": 2.7, "film's_largest_move_Å": "O 0.02", "film's_strain_energy_eV": 0.0, "film's_bonds_changed": "none", "gas's_atoms_from_its_centre_Å": "H 0.33 -0.17 0.05; H -0.33 0.17 -0.05", "film's_atoms_within_4_Å_of_that_centre": "O 0.97 -1.87 1.74; O -0.89 1.24 -2.47; O -1.16 2.66 -0.21; O 1.71 1.03 -2.23; O 2.99 0.16 -0.10; Si -0.62 -2.09 2.08; O -1.54 -0.80 2.50; O -1.32 -2.72 0.77; O -1.34 -2.27 -1.81; Si 0.44 0.64 -3.14; O 0.39 -0.97 -3.22; O 2.23 1.20 2.26; Si -1.52 2.57 -1.79; O 0.06 2.76 2.16; Si 3.15 0.63 -1.66; Si -2.18 -2.84 -0.58; Si 3.45 0.95 1.23; Si -0.67 3.62 1.00; Si -0.27 -2.43 -3.00; O 2.74 -2.59 -1.30"}}, "cell 4": {"energy_above_the_free_gas_eV": {"r²SCAN+rVV10": -0.14, "rev-vdW-DF2": -0.14, "PBE0-D3(BJ)": -0.15, "r²SCAN": -0.04}, "r²SCAN+rVV10": {"zero-point_energy_above_the_free_gas's_eV": 0.07, "gas's_wavenumbers_per_cm": [150, 200, 230, 270, 290, 4360], "gas's_bonds_Å": [0.746], "nearest_contacts_Å": "H···O 2.84, H···O 2.86, H···O 2.87, H···O 2.98, H···O 3.00, H···O 3.03", "gas's_Bader_charge": 0.01, "from_its_centre_to_the_untouched_film's_nearest_atom_Å": 3.0, "film's_largest_move_Å": "O 0.02", "film's_strain_energy_eV": 0.0, "film's_bonds_changed": "none", "gas's_atoms_from_its_centre_Å": "H 0.27 -0.23 0.11; H -0.27 0.23 -0.11", "film's_atoms_within_4_Å_of_that_centre": "O -1.88 -1.11 -2.06; O 2.89 0.95 0.10; O -1.51 -1.06 2.46; O 2.52 -1.39 -1.19; O 0.96 2.94 0.51; O -0.19 0.56 -3.12; O -3.16 -0.19 0.61; O 1.20 -1.12 2.80; O 0.45 -2.10 -2.44; Si -0.59 -1.03 -3.06; O -2.06 -2.64 0.50; Si -2.71 -1.50 1.45; Si 2.35 2.48 -0.21; Si 3.55 -0.18 -0.89; Si -0.28 -1.11 3.51; O 0.41 -3.68 0.64; O 2.18 2.59 -1.83; Si 2.03 -2.39 -2.37"}}, "cell 5": {"energy_above_the_free_gas_eV": {"r²SCAN+rVV10": -0.1, "rev-vdW-DF2": -0.07, "PBE0-D3(BJ)": -0.11, "r²SCAN": 0.01}, "r²SCAN+rVV10": {"zero-point_energy_above_the_free_gas's_eV": 0.08, "gas's_wavenumbers_per_cm": [170, 240, 290, 330, 380, 4360], "gas's_bonds_Å": [0.746], "nearest_contacts_Å": "H···O 2.47, H···O 2.55, H···O 2.76, H···O 2.86, H···O 2.92, H···Si 3.01", "gas's_Bader_charge": 0.01, "from_its_centre_to_the_untouched_film's_nearest_atom_Å": 2.76, "film's_largest_move_Å": "O 0.05", "film's_strain_energy_eV": 0.0, "film's_bonds_changed": "none", "gas's_atoms_from_its_centre_Å": "H 0.03 -0.24 0.28; H -0.03 0.24 -0.29", "film's_atoms_within_4_Å_of_that_centre": "O -0.45 -0.69 2.67; O 1.51 1.76 -1.63; O 0.16 -2.47 -1.49; O -1.73 2.36 0.20; O -2.88 0.35 -0.86; Si 2.59 1.73 -0.43; O 3.13 0.29 0.10; O -2.71 0.34 1.71; Si -2.92 1.30 0.42; O 1.99 2.51 0.84; O -2.36 -2.28 -0.80; O -1.63 -1.00 -2.80; Si -2.81 -1.01 -1.70; O -0.83 2.16 -2.65; O 1.38 1.16 3.04; Si 0.95 -0.35 3.45; Si 1.17 -3.36 -0.59; Si -2.05 -0.48 2.94; O 1.25 -3.26 1.06; Si 0.73 2.06 -3.00; Si -0.56 -2.23 -2.93"}}}, "run_times": ["r²SCAN+rVV10 relaxation and vibrations of the free gas, in VASP (2 atoms): 198 s on 16 vCPUs (AMD EPYC).", "single points in r²SCAN+rVV10, then rev-vdW-DF2, then r²SCAN, then PBE0-D3(BJ), in VASP, 16 runs (2 to 122 atoms): 162 to 1,918 s each on 16 vCPUs (AMD EPYC, Intel Xeon).", "r²SCAN+rVV10 relaxation of the film alone, in VASP, 9 runs (120 atoms): 204 to 468 s each on 16 vCPUs (AMD EPYC, Intel Xeon).", "the search for sites and paths with the learned potential PET-MAD-S 1.6, 5 runs (122 atoms): 4,272 to 7,768 s each on 16 vCPUs (AMD EPYC).", "r²SCAN+rVV10 relaxation of the gas at a site, in VASP, 20 runs (122 atoms): 153 to 463 s each on 16 vCPUs (AMD EPYC, Intel Xeon).", "r²SCAN+rVV10 search for the saddle at a top, in VASP, 25 runs (122 atoms): 304 to 799 s each on 16 vCPUs (AMD EPYC, Intel Xeon).", "r²SCAN+rVV10 relaxations from both sides of the highest top, in VASP, 5 runs (122 atoms): 814 to 1,651 s each on 16 vCPUs (AMD EPYC).", "single points in r²SCAN+rVV10, in VASP, 10 runs (120 atoms): 217 to 469 s each on 16 vCPUs (AMD EPYC, Intel Xeon).", "r²SCAN+rVV10 vibrations of the gas in the held film, in VASP, 10 runs (122 atoms): 499 to 963 s each on 16 vCPUs (AMD EPYC, Intel Xeon)."]}